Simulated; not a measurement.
{"formula": "Sc2ZrZn5", "space_group": "I4/mmm", "property": "magnetic ordering temperature, exchange couplings and magnons", "method": {"name": "r²SCAN linear response, with a classical Monte Carlo", "program": "The DFT code and UppASD 6.0.2"}, "notes": ["The spins are turned slightly, with all the electrons free to relax, and the energy is mapped on E = −Σ J e·e over pairs of unit vectors, so a positive J favours parallel spins.", "The Curie–Weiss temperature is much rougher than an ordering temperature, and can have the wrong sign where couplings compete.", "A coupling's neighbours are the number of such pairs that an atom of its first site has, on average."], "caution": "Some of these results are doubtful; see the notes after them.", "structure": {"cell": {"a": 4.518, "c": 13.403}, "sites": [["Sc", "4e", 0, 0, 0.2602], ["Zr", "2a", 0, 0, 0], ["Zn", "2b", 0, 0, 0.5], ["Zn", "8g", 0, 0.5, 0.1188]], "relaxed_in": "r²SCAN", "starting_structure": "a calculated one from the Alexandria database"}, "values": {"curie_temperature_K": 64, "mean_field_temperature_K": 83, "curie_weiss_temperature_K": 83, "model_keeps_the_order": true, "magnon_bandwidth_meV": 332, "spin_wave_stiffness_meV_Å2": 626, "exchange_stiffness_pJ_per_m": 0.96, "mean_spins_with_what_they_induce_μB": {"Sc": 0.26}, "chief_couplings": [{"pair": "Sc–Sc", "distance_Å": 3.21, "neighbours": 4, "J_meV": 4.15}, {"pair": "Sc–Sc", "distance_Å": 4.52, "neighbours": 4, "J_meV": -0.57}, {"pair": "Sc–Sc", "distance_Å": 6.39, "neighbours": 4, "J_meV": 0.21}, {"pair": "Sc–Sc", "distance_Å": 6.43, "neighbours": 1, "J_meV": 0.9}, {"pair": "Sc–Sc", "distance_Å": 7.15, "neighbours": 8, "J_meV": 0.31}, {"pair": "Sc–Sc", "distance_Å": 7.42, "neighbours": 8, "J_meV": 0.25}, {"pair": "Sc–Sc", "distance_Å": 8.31, "neighbours": 4, "J_meV": 0.23}]}, "ground_state": {"method": "r²SCAN", "program": "dft", "energy_above_hull_meV_per_atom": 76, "magnetic_order": "ferromagnetic"}, "notes_on_the_results": {"notes": ["No d or f shell in it has a moment of over 0.25 μB, so the model takes the atoms with the largest moments for its spins. Such moments needn't act as rigid spins, so its temperatures may be far off.", "In this calculation it is a metal.", "All of one atom's couplings add up to: Sc +21.6 meV. The model fades them out between 12 and 24 Å, and each sum is of the faded ones, though the chief couplings are given whole.", "In the model this order is stable against every small turn, so no spiral, canting or other order lies lower.", "Moments this small change their size as they turn, which the model leaves out, so the temperatures may be wrong by a factor of two or more.", "The magnons are from linear spin-wave theory without anisotropy. The higher magnons would be broadened by the electrons' spin flips. The model holds these small moments at a fixed size, so its magnons may be far off.", "The response is on a k-mesh of 864 points, with a smearing of 0.1 eV.", "A metal's distant couplings converge slowly. In our test on 142 metals of up to 16 atoms, by the force theorem, a k-mesh 1.5 times as fine, with the couplings faded out by 36 Å, changed the mean-field temperature by a median 1%. It changed those stiffnesses and magnon speeds that we would give as values by a median 3%, and one in ten by over 14%, and it reversed the order's stability against small turns in 9 of the metals.", "The remaining notes are on the crystal's structure and ground state.", "DFT often gives a metal weak moments that the real one lacks, so this one's may not be real."]}, "run_times": {"this_property": ["r²SCAN single point (8 atoms, 100 k-points, spin-polarised, light settings): 7 s on 4 vCPUs (AMD EPYC).", "r²SCAN single point with exchange couplings (8 atoms, 864 k-points, spin-polarised): 13 min on 8 vCPUs (Intel Xeon).", "UppASD, classical Heisenberg Monte Carlo temperature scan with the model's ground state and spin waves (2 spins and 842 couplings per cell, supercells of some thousands of spins): 6.4 min on 2 vCPUs (AMD EPYC).", "Together these used 1.9 vCPU-hours."]}}